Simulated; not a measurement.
{"formula": "Cu2MgSnSe4", "space_group": "P-42m", "property": "orbital make-up of the electronic states", "method": {"name": "r²SCAN, with Löwdin's projections of the states", "program": "our DFT code", "known_error": "In our tests on 61 crystals, our DFT code and VASP agreed within 0.05 eV on a centre and 1 point on a share nine times in ten, but another choice of orbitals often changes a share by 10 to 60% of itself, and typically moves a centre by 0.1 eV, or by 0.3 for an early metal's d and 0.7 for a metal's p."}, "notes": ["Our DFT code projects the states on free atoms' orbitals, made orthogonal by Löwdin's method, and our own script averages over energy, so counts and shares are approximate.", "A shell's centre is the mean energy of the middle 80% of its filled states, over all its element's atoms, and its marks are the means around their 10% and 90% points. Its count includes its share of the bonds, so a formally empty shell has one too.", "Energies are from the Fermi level, and states are counted down to −12 eV, or −17 for Sn 5s, Sn 5p and Se 4p. A shell may have gaps between its marks, so its centre is a mean and needn't be a level. Weight in a distant band can pull a mark far out, and the centre too.", "Densities of states are of both spins, and are converged to about 5%, except beside narrow peaks and in dips. Those at the Fermi level are averaged over about 0.1 eV, so beside a steep edge they take in its tail.", "The rest of the states lies in shells that aren't named, such as most elements' outer s, or in no orbital, as between the atoms. Most metals' empty p shells aren't projected on, so their neighbours' counts and shares take in part of that weight.", "These states are calculated without spin–orbit coupling, which would split Se 4p and Sn 5p.", "The remaining notes are on the crystal's structure and ground state.", "r²SCAN puts Cu's and Ag's filled d levels too high, so such a compound's gap is typically 0.6 to 1.1 eV too narrow, and can close."], "structure": {"cell": {"a": 5.795, "c": 5.714}, "sites": [["Cu", "2e", 0.5, 0, 0], ["Mg", "1b", 0.5, 0.5, 0.5], ["Sn", "1c", 0, 0, 0.5], ["Se", "4n", 0.2518, 0.2518, 0.2259]], "relaxed_in": "r²SCAN", "starting_structure": "a calculated one from the Open Quantum Materials Database"}, "values": {"filled_shells": {"Cu 3d": {"electrons_per_atom": 9.8, "centre_eV": -1.76, "lower_mark_eV": -3.5, "upper_mark_eV": -0.7}, "Sn 5s": {"electrons_per_atom": 1.4, "centre_eV": -8.46, "lower_mark_eV": -14.1, "upper_mark_eV": -4.7}, "Sn 5p": {"electrons_per_atom": 2.0, "centre_eV": null, "lower_mark_eV": null, "upper_mark_eV": -1.9}, "Se 4p": {"electrons_per_atom": 4.9, "centre_eV": -3.51, "lower_mark_eV": -5.4, "upper_mark_eV": -0.9}}, "states_at_the_fermi_level_per_eV_per_atom": 0.039, "mean_states_per_eV_per_atom_in_ranges_from_the_fermi_level": {"−1.5 to 0 eV": 0.92, "−0.3 to 0 eV": 0.27, "0 to 0.3 eV": 0.014, "0 to 1.5 eV": 0.15}, "shares_at_the_fermi_level_percent": {"Se 4p": 50, "Cu 3d": 44, "Sn 5s": 2, "Sn 5p": 1, "the rest": 3}, "states_at_the_fermi_level_per_eV_per_atom_of_its_element": {"Cu 3d": 0.069, "Sn 5s": 0.007, "Sn 5p": 0.002, "Se 4p": 0.039}}, "ground_state": {"method": "r²SCAN", "program": "our DFT code", "energy_above_hull_meV_per_atom": 25, "magnetic_order": "none"}, "notes_on_the_results": {"notes": ["Part of Sn 5p lies far down, among the s bands, which pull its lower mark down to −13.6 eV, and can pull its centre too, which comes out at −5.64 eV, so neither is given as a value.", "Within 1.5 eV of the Fermi level the density of states, per eV and atom and averaged over about 0.1 eV, is highest (1.70) at the lower end of that range. Within 1.5 eV of the Fermi level it is lowest (0.015) at +0.15 eV."]}, "run_times": {"this_property": ["Our DFT code, r²SCAN single point with density of states (8 atoms, 6×6×6 k-mesh, 12×12×12 k-mesh for the density of states): 44 s on 16 vCPUs (Intel Xeon)."]}}